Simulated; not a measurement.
{"property": "hyperfine couplings of a paramagnetic defect, as ESR and ENDOR would see them", "host": "zinc-blende GaAs", "formula": "GaAs", "defect": "a vacancy of Ga", "symbol": "v_Ga", "charge": -1, "spin_S": "1", "method": "Every coupling is calculated by DFT, and not measured, in the plane-wave PAW program VASP 6.6.1 (a patched build), with the tensors as in Szász, Hornos, Marsman and Gali (Phys. Rev. B 88, 075202). Each is under its method's name: the screened hybrid HSE06; DD-PBE0, an unscreened hybrid with a share of 1/ε∞ = 0.086 of exact exchange (with ε∞ from r²SCAN in our DFT code); the meta-GGA r²SCAN; or the GGA PBEsol. With less exact exchange a trapped carrier tends to spread further. The cell has 216 sites, on r²SCAN's lattice from our DFT code, with one mean-value k-point, a cutoff of 280 eV and the PAW files As_GW and Ga_GW. The starting structure and the spin came from an earlier search over sites, shapes and spins, in r²SCAN and HSE06 in our DFT code. HSE06 relaxed it at that spin, aiming at forces under 0.05 eV/Å. Each method was then made self-consistent at that one structure and spin, from HSE06's orbitals. To show the one k-point's error, which is probably smaller in the hybrids, PBEsol was also run on a 2×2×2 Monkhorst–Pack mesh. It leaves out the frozen core's polarisation at As and Ga. No quadrupole coupling is given for Ga, as the field gradient there depends too much on the PAW file or on spin–orbit coupling. No zero-field splitting is given, since this method can't give one for spins on heavier atoms or on separate anions. The calculation is scalar-relativistic, with no spin–orbit coupling, and so has no g shift and no orbital term. It has no vibrations either. Nuclear spins, moments and abundances are from EasySpin's table, after Stone (IAEA INDC(NDS)-0658 and 0650).", "lab_check": "For nuclei other than transition-metal guests' own, the method passed its check against 73 measured couplings of 45 centres: HSE06's median error in a coupling's size was 7%, with 65 within 30%. DD-PBE0's was 7%, r²SCAN's 10% and PBEsol's 19%. HSE06's median error in 16 measured quadrupole couplings' sizes was 8%, and 58 of 71 centres had the point group of their source's model. Signs weren't checked, and many of the measured values were read from abstracts or from others' tables. Another 8 measured centres have no finished calculation.", "known_error": "In tests in HSE06 on a few centres, the largest coupling of the atom with the most spin changed by up to 7% in a cell twice as large (5 centres, in SiC, AlN, Si₃N₄ and HfO₂), by up to 3% with a higher cutoff and finer grids (9 centres), and by under 1% when relaxed further (10). In the first two of those tests, weaker couplings changed by up to 11% and 6%. All of those were at the Γ point. For five more centres in smaller cells of InGaZnO₄, In₂O₃ and ZnO, three of them at a mean-value point, the higher cutoff and finer grids changed none by over 4%. In narrower gaps the spin reaches further, and the errors are larger: for Se⁺ in Si, in PBEsol, 512 sites on a mesh changed the nearest Si's coupling by about 20%, and a weaker one by over a factor of two. Each PAW file was tested on a few small radicals or free ions, against all-electron X2C in PySCF in the same functional, with the coupling's operator by our own code. Each isotope below has VASP's error in a for the worst test with s-like spin, and for the worst with pure p or d spin, whose a comes from polarisation alone, where there was such a test. Those errors are percentages of the all-electron HSE06 value, and a positive one lies on the side away from zero. With p or d spin, much of r²SCAN's and PBEsol's difference from HSE06 in a is this error in the core's treatment, so b and the atoms' spins compare the functionals more fairly. The field gradients weren't tested in that way. Quadrupole couplings of B, Zn, Ga, Ge and In may be somewhat off. Searching 61 defects again, with three times the random moves, found a lower state at 7 of their 183 stable charges (4%).", "definitions": "Couplings are for H = S·A·I, with the state's whole spin S, and include the sign of the isotope's magnetic moment. The isotropic part a is the contact term. The axial part b is half of the dipolar principal value of largest size, so an axial tensor has a + 2b along its axis and a − b across it. At g = 2, 28.0 MHz splits a line by 1 mT. Vzz is the electric field gradient's principal value of largest size, and η is |Vxx − Vyy|/|Vzz|. In the methods other than HSE06, b and Vzz are from the principal values whose axes lie nearest to HSE06's. An atom's spin is the net spin, in electrons, of all the space that is nearer to it than to any other atom, so a vacancy's is shared among its neighbours. The parts by angular momentum are those within its PAW sphere, which misses much of a diffuse orbital and can take in some of a neighbour's. Places are in Å from the defect's middle. They and the axes are in the Cartesian frame of the primitive cell below. A small v is a vacancy.", "notes": ["In HSE06 12% of the net spin lies on the half of the cell's atoms that are furthest from the defect and from its main spins, so its couplings probably depend on the cell's size."], "structure_in_HSE06": {"in_words": "A 4-fold site of Ga is empty.", "atoms_as_element_x_y_z_spin": ["As -1.24 1.24 -1.24 0.02", "As 1.33 -1.33 -1.28 0.37", "As 1.33 1.29 1.33 0.37", "As -1.29 -1.33 1.33 0.37"]}, "spin_on_all_atoms_by_element": {"HSE06": {"As": 1.73, "Ga": 0.27}, "DD-PBE0": {"As": 1.69, "Ga": 0.3}, "r²SCAN": {"As": 1.73, "Ga": 0.27}, "PBEsol": {"As": 1.65, "Ga": 0.35}, "PBEsol on the mesh": {"As": 1.65, "Ga": 0.35}}, "isotopes": {"⁷⁵As": {"I": "3/2", "γ/2π_MHz/T": 7.315, "Q_barn": 0.314, "natural_abundance_percent": 100.0, "tests_on_radicals": {"with s-like spin": {"all_electron_a_in_HSE06_MHz": 1127, "VASP's_error_percent": {"HSE06": 2, "r²SCAN": -3, "PBEsol": 3}}, "with pure p spin": {"all_electron_a_in_HSE06_MHz": -25.0, "VASP's_error_percent": {"HSE06": 43, "r²SCAN": 218, "PBEsol": -30}}, "VASP's_error_in_b_in_HSE06_percent": 1}}, "⁶⁹Ga": {"I": "3/2", "γ/2π_MHz/T": 10.248, "Q_barn": 0.171, "natural_abundance_percent": 60.108, "tests_on_radicals": {"with s-like spin": {"all_electron_a_in_HSE06_MHz": 1783, "VASP's_error_percent": {"HSE06": 1, "r²SCAN": -4, "PBEsol": 1}}, "with pure p spin": {"all_electron_a_in_HSE06_MHz": -310, "VASP's_error_percent": {"HSE06": 6, "r²SCAN": 39, "PBEsol": 2}}, "VASP's_error_in_b_in_HSE06_percent": 3}}}, "about_the_shells": "No symmetry was imposed on the runs. The approximate point group has those of the crystal's operations that keep the nearby atoms within 0.07 Å (0.2 Å in a flexible network, if its bonds match), and the main spins and their couplings within 15%, in HSE06 or on a mesh if one was run. Spins and tensors are averaged over it, since the supercell and its k-point often have less symmetry than the defect. Where they split like nuclei by more than that, the group found is too low. A shell is the nuclei of one element that lie about as far from the defect's middle and whose principal values match within about 5% of the largest, by symmetry or by chance. Its values are their mean, and its place, neighbours and axis are those of one of them. Only the defect's own atoms, those with the most spin and the most strongly coupled are given, and none that lies nearly as close to the defect's image in the next cell. The values are for one frozen structure, whose spin can be gathered on fewer atoms than ESR finds. A real centre that hops or tunnels between like distortions shows their average, and one on another of the host's sites may differ.", "approximate_point_group": "C3v", "shells": [{"nucleus": "⁷⁵As", "count": 3, "role": "the one with the most spin in HSE06", "caution": "Some of these results are doubtful; see the notes after them.", "place_Å": "1.33 -1.33 -1.28", "neighbours": "3 Ga at 2.44 to 2.46 Å", "spin_on_each_atom": {"HSE06": 0.372, "DD-PBE0": 0.309, "r²SCAN": 0.325, "PBEsol": 0.255, "PBEsol on the mesh": 0.223}, "spin_in_its_sphere_in_HSE06": {"s": 0.021, "p": 0.188}, "isotropic_a_MHz": {"HSE06": 204, "DD-PBE0": 160, "r²SCAN": 182, "PBEsol": 141, "PBEsol on the mesh": 119}, "axial_b_MHz": {"HSE06": 60.3, "DD-PBE0": 48.8, "r²SCAN": 52.4, "PBEsol": 38.8, "PBEsol on the mesh": 32.2}, "principal_values_in_HSE06_MHz": [325, 146, 142], "axis_of_b_in_HSE06": "-0.54 0.54 0.64", "quadrupole_coupling_eQVzz/h_MHz": {"HSE06": 57.7, "DD-PBE0": 35.2, "r²SCAN": 35.9, "PBEsol": 19.5, "PBEsol on the mesh": 4.37}, "η_in_HSE06": 0.06, "notes_on_the_results": {"caution": ["Between the one k-point and the mesh, PBEsol differs by over a third in this shell's quadrupole coupling, so every method is rough there."]}}, {"nucleus": "⁷⁵As", "count": 6, "place_Å": "4.22 -1.41 -4.22", "from_the_nearest_atom_with_the_most_spin_Å": 4.13, "neighbours": "4 Ga at 2.45 to 2.48 Å", "spin_on_each_atom": {"HSE06": 0.043, "DD-PBE0": 0.043, "r²SCAN": 0.044, "PBEsol": 0.041, "PBEsol on the mesh": 0.032}, "spin_in_its_sphere_in_HSE06": {"s": 0.001, "p": 0.025}, "isotropic_a_MHz": {"HSE06": 8.36, "DD-PBE0": 6.21, "r²SCAN": 11.1, "PBEsol": 7.16, "PBEsol on the mesh": 6.17}, "axial_b_MHz": {"HSE06": 8.62, "DD-PBE0": 8.44, "r²SCAN": 8.64, "PBEsol": 7.78, "PBEsol on the mesh": 5.73}, "principal_values_in_HSE06_MHz": [25.6, -0.46, -0.06], "axis_of_b_in_HSE06": "-0.64 0.35 0.68", "quadrupole_coupling_eQVzz/h_MHz": {"HSE06": 13.3, "DD-PBE0": 11.7, "r²SCAN": 11.9, "PBEsol": 9.53, "PBEsol on the mesh": 7.56}, "η_in_HSE06": 0.75}, {"nucleus": "⁶⁹Ga", "count": 3, "place_Å": "2.80 -2.80 -0.02", "from_the_nearest_atom_with_the_most_spin_Å": 2.44, "neighbours": "4 As at 2.44 to 2.47 Å", "spin_on_each_atom": {"HSE06": 0.009, "DD-PBE0": 0.01, "r²SCAN": 0.008, "PBEsol": 0.011, "PBEsol on the mesh": 0.016}, "spin_in_its_sphere_in_HSE06": {"s": -0.003, "p": 0.001, "d": 0.006}, "isotropic_a_MHz": {"HSE06": -21.7, "DD-PBE0": -13.7, "r²SCAN": -15.7, "PBEsol": -7.17, "PBEsol on the mesh": -4.06}, "axial_b_MHz": {"HSE06": 1.35, "DD-PBE0": 1.19, "r²SCAN": 1.09, "PBEsol": 1.0, "PBEsol on the mesh": 1.94}, "principal_values_in_HSE06_MHz": [-23.7, -22.4, -19.0], "axis_of_b_in_HSE06": "0.63 -0.63 0.45"}, {"nucleus": "⁷⁵As", "count": 3, "place_Å": "4.24 1.41 4.24", "from_the_nearest_atom_with_the_most_spin_Å": 4.12, "neighbours": "4 Ga at 2.45 to 2.47 Å", "spin_on_each_atom": {"HSE06": 0.03, "DD-PBE0": 0.03, "r²SCAN": 0.031, "PBEsol": 0.029, "PBEsol on the mesh": 0.03}, "spin_in_its_sphere_in_HSE06": {"s": 0.001, "p": 0.018}, "isotropic_a_MHz": {"HSE06": 4.8, "DD-PBE0": 4.01, "r²SCAN": 6.98, "PBEsol": 4.95, "PBEsol on the mesh": 4.37}, "axial_b_MHz": {"HSE06": 5.96, "DD-PBE0": 5.92, "r²SCAN": 6.09, "PBEsol": 5.5, "PBEsol on the mesh": 5.37}, "principal_values_in_HSE06_MHz": [16.7, -1.31, -1.01], "axis_of_b_in_HSE06": "0.62 0.48 0.62", "quadrupole_coupling_eQVzz/h_MHz": {"HSE06": 9.28, "DD-PBE0": 8.76, "r²SCAN": 8.55, "PBEsol": 8.64, "PBEsol on the mesh": 6.7}, "η_in_HSE06": 0.31}, {"nucleus": "⁶⁹Ga", "count": 6, "place_Å": "2.77 2.78 0.01", "from_the_nearest_atom_with_the_most_spin_Å": 2.46, "neighbours": "4 As at 2.46 to 2.48 Å", "spin_on_each_atom": {"HSE06": 0.024, "DD-PBE0": 0.024, "r²SCAN": 0.022, "PBEsol": 0.023, "PBEsol on the mesh": 0.019}, "spin_in_its_sphere_in_HSE06": {"s": -0.001, "p": 0.014, "d": 0.007}, "isotropic_a_MHz": {"HSE06": -9.85, "DD-PBE0": -4.65, "r²SCAN": -5.44, "PBEsol": 2.11, "PBEsol on the mesh": 1.08}, "axial_b_MHz": {"HSE06": 4.01, "DD-PBE0": 3.62, "r²SCAN": 3.65, "PBEsol": 3.18, "PBEsol on the mesh": 2.39}, "principal_values_in_HSE06_MHz": [-14.6, -13.1, -1.82], "axis_of_b_in_HSE06": "0.60 0.60 -0.53"}, {"nucleus": "⁷⁵As", "count": 1, "caution": "Some of these results are doubtful; see the notes after them.", "place_Å": "-1.24 1.24 -1.24", "from_the_nearest_atom_with_the_most_spin_Å": 3.63, "neighbours": "3 Ga at 2.43 Å", "spin_on_each_atom": {"HSE06": 0.019, "DD-PBE0": 0.023, "r²SCAN": 0.021, "PBEsol": 0.025, "PBEsol on the mesh": 0.101}, "spin_in_its_sphere_in_HSE06": {"s": -0.001, "p": 0.009, "d": 0.002}, "isotropic_a_MHz": {"HSE06": -9.7, "DD-PBE0": -5.92, "r²SCAN": 3.15, "PBEsol": -3.88, "PBEsol on the mesh": 74.0}, "axial_b_MHz": {"HSE06": -1.06, "DD-PBE0": -1.74, "r²SCAN": -1.72, "PBEsol": -2.0, "PBEsol on the mesh": 11.7}, "principal_values_in_HSE06_MHz": [-11.8, -8.64, -8.64], "axis_of_b_in_HSE06": "0.58 -0.58 0.58", "quadrupole_coupling_eQVzz/h_MHz": {"HSE06": -49.9, "DD-PBE0": -44.7, "r²SCAN": -48.6, "PBEsol": -37.9, "PBEsol on the mesh": -15.8}, "η_in_HSE06": 0.0, "notes_on_the_results": {"caution": ["Between the one k-point and the mesh, PBEsol differs by over a third in this shell's largest hyperfine coupling and quadrupole coupling, so every method is rough there."]}}, {"nucleus": "⁶⁹Ga", "count": 3, "place_Å": "-2.76 2.76 -0.11", "from_the_nearest_atom_with_the_most_spin_Å": 4.58, "neighbours": "4 As at 2.43 to 2.48 Å", "spin_on_each_atom": {"HSE06": 0.006, "DD-PBE0": 0.007, "r²SCAN": 0.007, "PBEsol": 0.008, "PBEsol on the mesh": 0.013}, "spin_in_its_sphere_in_HSE06": {"s": 0.001, "p": 0.006, "d": 0.001}, "isotropic_a_MHz": {"PBEsol": 4.92, "PBEsol on the mesh": 2.35}, "axial_b_MHz": {"HSE06": 1.3, "DD-PBE0": 1.36, "r²SCAN": 1.42, "PBEsol": 1.28, "PBEsol on the mesh": 1.88}, "principal_values_in_HSE06_MHz": [7.37, 3.56, 3.36], "axis_of_b_in_HSE06": "-0.56 0.56 0.62"}, {"nucleus": "⁶⁹Ga", "count": 3, "place_Å": "2.83 5.66 2.83", "from_the_nearest_atom_with_the_most_spin_Å": 4.86, "neighbours": "4 As at 2.45 to 2.46 Å", "spin_on_each_atom": {"HSE06": -0.001, "DD-PBE0": 0.0, "r²SCAN": -0.001, "PBEsol": 0.001, "PBEsol on the mesh": 0.001}, "spin_in_its_sphere_in_HSE06": {"s": -0.001, "p": -0.002, "d": 0.001}, "isotropic_a_MHz": {"HSE06": -6.64, "DD-PBE0": -6.07, "r²SCAN": -6.36, "PBEsol": -5.01, "PBEsol on the mesh": -3.94}, "axial_b_MHz": {"HSE06": -0.14, "DD-PBE0": -0.14, "r²SCAN": -0.19, "PBEsol": -0.13, "PBEsol on the mesh": -0.12}, "principal_values_in_HSE06_MHz": [-6.92, -6.63, -6.38]}], "agreement_between_methods": {"about": "Each is against HSE06. The overlap is 1 − Σ|s − s′|/Σ(|s| + |s′|) over all atoms, and is 1 where their spins are the same. The counts and the mean are over the shells above that have a principal value of 5 MHz or more in HSE06, and the mean is of the changes' sizes, in the principal value whose axis lies nearest to that of HSE06's largest.", "DD-PBE0": {"overlap_of_the_atoms'_spins": 0.91, "shells_with_the_same_sign_of_a": "8 of 8", "same_strongest_shell": true, "mean_change_in_the_largest_principal_value_percent": 18}, "r²SCAN": {"overlap_of_the_atoms'_spins": 0.92, "shells_with_the_same_sign_of_a": "7 of 8", "same_strongest_shell": true, "mean_change_in_the_largest_principal_value_percent": 27}, "PBEsol": {"overlap_of_the_atoms'_spins": 0.82, "shells_with_the_same_sign_of_a": "7 of 8", "same_strongest_shell": true, "mean_change_in_the_largest_principal_value_percent": 33}}, "host_crystal": {"space_group": "F-43m", "primitive_cell_Å": ["2.8340 -2.8341 0.0000", "-2.8340 0.0000 -2.8340", "2.8340 2.8341 0.0000"], "supercell_matrix": [[3, 6, 3], [3, 0, 3], [3, 0, -3]], "nearest_image_Å": 17}, "run_times": ["a rough start in PBEsol or PBEsol+U, an HSE06 relaxation, and the couplings in HSE06 and then in the three other methods, and in PBEsol on a mesh, in VASP (215 atoms): 8,488 s on 32 vCPUs (AMD EPYC)."]}